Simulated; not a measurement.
{"property": "hyperfine couplings of a paramagnetic defect, as ESR and ENDOR would see them", "host": "orthorhombic Si₂N₂O", "formula": "Si2N2O", "defect": "a vacancy of O next to an interstitial H", "symbol": "v_O–H_i", "charge": -2, "spin_S": "1/2", "method": "Every coupling is calculated by DFT, and not measured, in the plane-wave PAW program VASP 6.6.1 (a patched build), with the tensors as in Szász, Hornos, Marsman and Gali (Phys. Rev. B 88, 075202). Each is under its method's name: the screened hybrid HSE06; DD-PBE0, an unscreened hybrid with a share of 1/ε∞ = 0.311 of exact exchange (with ε∞ from r²SCAN in our DFT code); the meta-GGA r²SCAN; or the GGA PBEsol. With less exact exchange a trapped carrier tends to spread further. The cell has 160 sites, on r²SCAN's lattice from our DFT code, with the Γ point alone, a cutoff of 400 eV and the PAW files H, N, O and Si_GW. The starting structure and the spin came from an earlier search over sites, shapes and spins, in r²SCAN and HSE06 in our DFT code. HSE06 relaxed it at that spin, aiming at forces under 0.05 eV/Å. Each method was then made self-consistent at that one structure and spin, from HSE06's orbitals. The contact term includes VASP's perturbative term for the core's polarisation at N and O, which VASP finds with a GGA's potential in every method. It leaves out the frozen core's polarisation at Si. The calculation is scalar-relativistic, with no spin–orbit coupling, and so has no g shift and no orbital term. It has no vibrations either. Nuclear spins, moments and abundances are from EasySpin's table, after Stone (IAEA INDC(NDS)-0658 and 0650).", "lab_check": "For nuclei other than transition-metal guests' own, the method passed its check against 73 measured couplings of 45 centres: HSE06's median error in a coupling's size was 7%, with 65 within 30%. DD-PBE0's was 7%, r²SCAN's 10% and PBEsol's 19%. HSE06's median error in 16 measured quadrupole couplings' sizes was 8%, and 58 of 71 centres had the point group of their source's model. Signs weren't checked, and many of the measured values were read from abstracts or from others' tables. Another 8 measured centres have no finished calculation.", "known_error": "In tests in HSE06 on a few centres, the largest coupling of the atom with the most spin changed by up to 7% in a cell twice as large (5 centres, in SiC, AlN, Si₃N₄ and HfO₂), by up to 3% with a higher cutoff and finer grids (9 centres), and by under 1% when relaxed further (10). In the first two of those tests, weaker couplings changed by up to 11% and 6%. All of those were at the Γ point. For five more centres in smaller cells of InGaZnO₄, In₂O₃ and ZnO, three of them at a mean-value point, the higher cutoff and finer grids changed none by over 4%. In narrower gaps the spin reaches further, and the errors are larger: for Se⁺ in Si, in PBEsol, 512 sites on a mesh changed the nearest Si's coupling by about 20%, and a weaker one by over a factor of two. Each PAW file was tested on a few small radicals or free ions, against all-electron X2C in PySCF in the same functional, with the coupling's operator by our own code. Each isotope below has VASP's error in a for the worst test with s-like spin, and for the worst with pure p or d spin, whose a comes from polarisation alone, where there was such a test. Those errors are percentages of the all-electron HSE06 value, and a positive one lies on the side away from zero. With p or d spin, much of r²SCAN's and PBEsol's difference from HSE06 in a is this error in the core's treatment, so b and the atoms' spins compare the functionals more fairly. The field gradients weren't tested in that way. Quadrupole couplings of B, Zn, Ga, Ge and In may be somewhat off. Searching 61 defects again, with three times the random moves, found a lower state at 7 of their 183 stable charges (4%).", "definitions": "Couplings are for H = S·A·I, with the state's whole spin S, and include the sign of the isotope's magnetic moment. The isotropic part a is the contact term. The axial part b is half of the dipolar principal value of largest size, so an axial tensor has a + 2b along its axis and a − b across it. At g = 2, 28.0 MHz splits a line by 1 mT. Vzz is the electric field gradient's principal value of largest size, and η is |Vxx − Vyy|/|Vzz|. In the methods other than HSE06, b and Vzz are from the principal values whose axes lie nearest to HSE06's. An atom's spin is the net spin, in electrons, of all the space that is nearer to it than to any other atom, so a vacancy's is shared among its neighbours. The parts by angular momentum are those within its PAW sphere, which misses much of a diffuse orbital and can take in some of a neighbour's. Places are in Å from the defect's middle. They and the axes are in the Cartesian frame of the primitive cell below. A small v is a vacancy.", "structure_in_HSE06": {"in_words": "One H lies between the sites, with 1 Si at 1.56 Å. A 2-fold site of O is empty, 1.53 Å from the H. Of the host's other atoms, these have drawn together: Si–Si from 3.14 to 2.29 Å.", "atoms_as_element_x_y_z_spin": ["H -0.22 -0.64 -0.35 0.04", "Si -0.83 0.72 0.12 0.31", "Si 1.44 1.06 0.10 0.23"]}, "spin_on_all_atoms_by_element": {"HSE06": {"H": 0.04, "N": 0.25, "O": 0.07, "Si": 0.64}, "DD-PBE0": {"H": 0.04, "N": 0.25, "O": 0.07, "Si": 0.64}, "r²SCAN": {"H": 0.04, "N": 0.25, "O": 0.07, "Si": 0.63}, "PBEsol": {"H": 0.04, "N": 0.26, "O": 0.08, "Si": 0.62}}, "isotopes": {"¹H": {"I": "1/2", "γ/2π_MHz/T": 42.577, "natural_abundance_percent": 99.9885, "tests_on_radicals": {"with s-like spin": {"all_electron_a_in_HSE06_MHz": 1440, "VASP's_error_percent": {"HSE06": 0, "r²SCAN": 1, "PBEsol": 0}}}}, "²⁹Si": {"I": "1/2", "γ/2π_MHz/T": -8.465, "natural_abundance_percent": 4.6832, "tests_on_radicals": {"with s-like spin": {"all_electron_a_in_HSE06_MHz": -416, "VASP's_error_percent": {"HSE06": 1, "r²SCAN": -5, "PBEsol": 2}}, "with pure p spin": {"all_electron_a_in_HSE06_MHz": -145, "VASP's_error_percent": {"HSE06": 3, "r²SCAN": -15, "PBEsol": 8}}, "VASP's_error_in_b_in_HSE06_percent": -1}}, "¹⁴N": {"I": "1", "γ/2π_MHz/T": 3.078, "Q_barn": 0.02044, "natural_abundance_percent": 99.632, "tests_on_radicals": {"with s-like spin": {"all_electron_a_in_HSE06_MHz": 127, "VASP's_error_percent": {"HSE06": 2, "r²SCAN": 13, "PBEsol": 5}}, "with pure p spin": {"all_electron_a_in_HSE06_MHz": 26.2, "VASP's_error_percent": {"HSE06": 6, "r²SCAN": 67, "PBEsol": 22}}, "VASP's_error_in_b_in_HSE06_percent": 3}}, "¹⁷O": {"I": "5/2", "γ/2π_MHz/T": -5.774, "Q_barn": -0.0256, "natural_abundance_percent": 0.038, "tests_on_radicals": {"with s-like spin": {"all_electron_a_in_HSE06_MHz": -275, "VASP's_error_percent": {"HSE06": 3, "r²SCAN": 15, "PBEsol": 6}}, "with pure p spin": {"all_electron_a_in_HSE06_MHz": -58.8, "VASP's_error_percent": {"HSE06": 5, "r²SCAN": 69, "PBEsol": 19}}, "VASP's_error_in_b_in_HSE06_percent": 2}}}, "about_the_shells": "No symmetry was imposed on the runs. The approximate point group has those of the crystal's operations that keep the nearby atoms within 0.07 Å (0.2 Å in a flexible network, if its bonds match), and the main spins and their couplings within 15%, in HSE06 or on a mesh if one was run. Spins and tensors are averaged over it, since the supercell and its k-point often have less symmetry than the defect. Where they split like nuclei by more than that, the group found is too low. A shell is the nuclei of one element that lie about as far from the defect's middle and whose principal values match within about 5% of the largest, by symmetry or by chance. Its values are their mean, and its place, neighbours and axis are those of one of them. Only the defect's own atoms, those with the most spin and the most strongly coupled are given, and none that lies nearly as close to the defect's image in the next cell. The values are for one frozen structure, whose spin can be gathered on fewer atoms than ESR finds. A real centre that hops or tunnels between like distortions shows their average, and one on another of the host's sites may differ.", "approximate_point_group": "C1", "shells": [{"nucleus": "¹H", "count": 1, "role": "the defect's own", "place_Å": "-0.22 -0.64 -0.35", "from_the_nearest_atom_with_the_most_spin_Å": 1.56, "neighbours": "1 Si at 1.56 Å", "spin_on_each_atom": {"HSE06": 0.042, "DD-PBE0": 0.043, "r²SCAN": 0.042, "PBEsol": 0.041}, "spin_in_its_sphere_in_HSE06": {"s": -0.005, "p": 0.001}, "isotropic_a_MHz": {"HSE06": -20.2, "DD-PBE0": -20.5, "r²SCAN": -18.9, "PBEsol": -17.5}, "axial_b_MHz": {"HSE06": -3.58, "DD-PBE0": -3.62, "r²SCAN": -3.59, "PBEsol": -3.31}, "principal_values_in_HSE06_MHz": [-27.4, -19.4, -13.8], "axis_of_b_in_HSE06": "0.90 -0.31 0.29"}, {"nucleus": "²⁹Si", "count": 1, "place_Å": "1.44 1.06 0.10", "from_the_nearest_atom_with_the_most_spin_Å": 2.29, "neighbours": "3 N at 1.79 to 1.83 Å and 1 Si at 2.29 Å", "spin_on_each_atom": {"HSE06": 0.227, "DD-PBE0": 0.227, "r²SCAN": 0.221, "PBEsol": 0.219}, "spin_in_its_sphere_in_HSE06": {"s": 0.013, "p": 0.044, "d": 0.023}, "isotropic_a_MHz": {"HSE06": -120, "DD-PBE0": -119, "r²SCAN": -116, "PBEsol": -126}, "axial_b_MHz": {"HSE06": -19.5, "DD-PBE0": -19.7, "r²SCAN": -20.2, "PBEsol": -18.0}, "principal_values_in_HSE06_MHz": [-159, -105, -96.2], "axis_of_b_in_HSE06": "0.50 -0.21 0.84"}, {"nucleus": "²⁹Si", "count": 1, "role": "the one with the most spin in HSE06", "place_Å": "-0.83 0.72 0.12", "neighbours": "1 H at 1.56 Å, 3 N at 1.89 to 2.03 Å and 1 Si at 2.29 Å", "spin_on_each_atom": {"HSE06": 0.313, "DD-PBE0": 0.317, "r²SCAN": 0.316, "PBEsol": 0.285}, "spin_in_its_sphere_in_HSE06": {"s": 0.01, "p": 0.07, "d": 0.028}, "isotropic_a_MHz": {"HSE06": -83.0, "DD-PBE0": -82.9, "r²SCAN": -95.9, "PBEsol": -75.1}, "axial_b_MHz": {"HSE06": -25.8, "DD-PBE0": -25.9, "r²SCAN": -26.9, "PBEsol": -24.1}, "principal_values_in_HSE06_MHz": [-135, -58.4, -56.0], "axis_of_b_in_HSE06": "0.00 -0.27 0.96"}, {"nucleus": "¹⁴N", "count": 1, "place_Å": "2.16 1.15 -1.58", "from_the_nearest_atom_with_the_most_spin_Å": 3.46, "neighbours": "3 Si at 1.70 to 1.83 Å", "spin_on_each_atom": {"HSE06": 0.055, "DD-PBE0": 0.055, "r²SCAN": 0.055, "PBEsol": 0.054}, "spin_in_its_sphere_in_HSE06": {"s": 0.013, "p": 0.023}, "isotropic_a_MHz": {"HSE06": 41.3, "DD-PBE0": 41.1, "r²SCAN": 42.6, "PBEsol": 40.8}, "core's_part_of_a_in_HSE06_MHz": -0.95, "axial_b_MHz": {"HSE06": 1.77, "DD-PBE0": 1.82, "r²SCAN": 1.81, "PBEsol": 1.66}, "principal_values_in_HSE06_MHz": [44.9, 39.7, 39.4], "axis_of_b_in_HSE06": "0.83 0.13 -0.55", "quadrupole_coupling_eQVzz/h_MHz": {"HSE06": -2.13, "DD-PBE0": -2.15, "r²SCAN": -2.03, "PBEsol": -1.99}, "η_in_HSE06": 0.23}, {"nucleus": "²⁹Si", "count": 1, "place_Å": "-2.57 3.64 0.12", "from_the_nearest_atom_with_the_most_spin_Å": 3.4, "neighbours": "1 O at 1.65 Å and 3 N at 1.69 to 1.76 Å", "spin_on_each_atom": {"HSE06": 0.007, "DD-PBE0": 0.007, "r²SCAN": 0.008, "PBEsol": 0.008}, "spin_in_its_sphere_in_HSE06": {"s": 0.004, "p": 0.003}, "isotropic_a_MHz": {"HSE06": -40.1, "DD-PBE0": -38.6, "r²SCAN": -41.3, "PBEsol": -44.3}, "axial_b_MHz": {"HSE06": -1.35, "DD-PBE0": -1.36, "r²SCAN": -1.36, "PBEsol": -1.24}, "principal_values_in_HSE06_MHz": [-42.8, -38.8, -38.7], "axis_of_b_in_HSE06": "-0.58 0.66 -0.48"}, {"nucleus": "²⁹Si", "count": 1, "place_Å": "3.06 -0.08 -2.31", "from_the_nearest_atom_with_the_most_spin_Å": 4.66, "neighbours": "1 O at 1.64 Å and 3 N at 1.70 to 1.74 Å", "spin_on_each_atom": {"HSE06": 0.013, "DD-PBE0": 0.013, "r²SCAN": 0.014, "PBEsol": 0.016}, "spin_in_its_sphere_in_HSE06": {"s": 0.003, "p": 0.004, "d": 0.002}, "isotropic_a_MHz": {"HSE06": -26.4, "DD-PBE0": -24.8, "r²SCAN": -29.1, "PBEsol": -31.3}, "axial_b_MHz": {"HSE06": -1.79, "DD-PBE0": -1.72, "r²SCAN": -1.95, "PBEsol": -1.99}, "principal_values_in_HSE06_MHz": [-30.0, -24.8, -24.5], "axis_of_b_in_HSE06": "-0.01 1.00 -0.06"}, {"nucleus": "¹⁴N", "count": 1, "place_Å": "-2.28 -0.24 0.86", "from_the_nearest_atom_with_the_most_spin_Å": 1.89, "neighbours": "3 Si at 1.68 to 1.89 Å", "spin_on_each_atom": {"HSE06": 0.049, "DD-PBE0": 0.05, "r²SCAN": 0.05, "PBEsol": 0.048}, "spin_in_its_sphere_in_HSE06": {"s": 0.008, "p": 0.022}, "isotropic_a_MHz": {"HSE06": 25.2, "DD-PBE0": 25.2, "r²SCAN": 27.1, "PBEsol": 24.7}, "core's_part_of_a_in_HSE06_MHz": -1.32, "axial_b_MHz": {"HSE06": 1.84, "DD-PBE0": 1.88, "r²SCAN": 1.91, "PBEsol": 1.7}, "principal_values_in_HSE06_MHz": [28.9, 23.4, 23.3], "axis_of_b_in_HSE06": "0.99 0.14 0.08", "quadrupole_coupling_eQVzz/h_MHz": {"HSE06": -2.02, "DD-PBE0": -2.04, "r²SCAN": -1.93, "PBEsol": -1.88}, "η_in_HSE06": 0.11}, {"nucleus": "¹⁷O", "count": 1, "place_Å": "0.22 2.98 2.89", "from_the_nearest_atom_with_the_most_spin_Å": 3.73, "neighbours": "2 Si at 1.62 to 1.64 Å", "spin_on_each_atom": {"HSE06": 0.026, "DD-PBE0": 0.026, "r²SCAN": 0.025, "PBEsol": 0.027}, "spin_in_its_sphere_in_HSE06": {"s": 0.001, "p": 0.009}, "isotropic_a_MHz": {"HSE06": -7.4, "DD-PBE0": -7.25, "r²SCAN": -7.67, "PBEsol": -8.53}, "core's_part_of_a_in_HSE06_MHz": 1.56, "axial_b_MHz": {"HSE06": -2.18, "DD-PBE0": -2.18, "r²SCAN": -2.32, "PBEsol": -2.22}, "principal_values_in_HSE06_MHz": [-11.8, -5.25, -5.21], "axis_of_b_in_HSE06": "-0.02 0.80 0.61", "quadrupole_coupling_eQVzz/h_MHz": {"HSE06": -4.98, "DD-PBE0": -5.01, "r²SCAN": -4.72, "PBEsol": -4.69}, "η_in_HSE06": 0.16}], "agreement_between_methods": {"about": "Each is against HSE06. The overlap is 1 − Σ|s − s′|/Σ(|s| + |s′|) over all atoms, and is 1 where their spins are the same. The counts and the mean are over the shells above that have a principal value of 5 MHz or more in HSE06, and the mean is of the changes' sizes, in the principal value whose axis lies nearest to that of HSE06's largest.", "DD-PBE0": {"overlap_of_the_atoms'_spins": 0.99, "shells_with_the_same_sign_of_a": "8 of 8", "same_strongest_shell": true, "mean_change_in_the_largest_principal_value_percent": 2}, "r²SCAN": {"overlap_of_the_atoms'_spins": 0.98, "shells_with_the_same_sign_of_a": "8 of 8", "same_strongest_shell": true, "mean_change_in_the_largest_principal_value_percent": 6}, "PBEsol": {"overlap_of_the_atoms'_spins": 0.96, "shells_with_the_same_sign_of_a": "8 of 8", "same_strongest_shell": true, "mean_change_in_the_largest_principal_value_percent": 8}}, "host_crystal": {"space_group": "Cmc2_1", "primitive_cell_Å": ["0.0000 0.0000 4.8559", "4.4423 2.7505 0.0000", "-4.4423 2.7505 0.0000"], "supercell_matrix": [[-2, 2, 1], [-2, -2, -1], [0, -2, 1]], "nearest_image_Å": 13.5}, "run_times": ["a rough start in PBEsol or PBEsol+U, an HSE06 relaxation, and the couplings in HSE06 and then in the three other methods, in VASP (160 atoms): 5,363 s on 16 vCPUs (Intel Xeon)."]}